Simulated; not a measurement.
{"formula": "MgZr2Co2", "space_group": "Immm", "property": "altermagnetism and spin splitting", "method": {"name": "r²SCAN", "program": "dft", "known_error": "Its classing of a given order agreed with a second analysis for all 137 antiferromagnets in our tests, so it is as sure as the calculated order and structure."}, "notes": ["The remaining notes are on the crystal's structure and ground state.", "r²SCAN puts the magnetic metals Cr, Fe and Co too low in energy beside many of their compounds, so one that has been made can seem unstable, most of all where that element is among its competing phases.", "r²SCAN can give a metal moments that are too large, or that the real one lacks, and can choose the wrong order."], "values": {"is_altermagnet": false, "largest_spin_moment_within_a_sphere_μB": 0.97}, "structure": {"cell": {"a": 4.337, "b": 5.301, "c": 7.369}, "sites": [["Mg", "2a", 0, 0, 0], ["Zr", "4j", 0.5, 0, 0.2887], ["Co", "4h", 0, 0.2089, 0.5]], "relaxed_in": "r²SCAN", "starting_structure": "a calculated one from the Alexandria database"}, "ground_state": {"method": "r²SCAN", "program": "dft", "energy_above_hull_meV_per_atom": 144, "magnetic_order": "antiferromagnetic"}, "notes_on_the_results": {"notes": ["In the calculated order, spins are parallel out to 3.09 Å, and opposed in all of the Co–Co pairs at 4.30 Å and in none at 4.34 Å. The real crystal's pattern can be another.", "It isn't an altermagnet, since a translation takes one spin's atoms to the other's, which makes the two spins' bands the same at every k-point. None of the orders that were searched is one."]}}